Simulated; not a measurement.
{"property": "adsorption energy", "adsorbate": "BuSH", "adsorbate_name": "butanethiol", "adsorbate_formula": "C4H10S", "surface": "bare θ-TaN(0001), ending in Ta", "series": ["Adsorption of H2S and the thiols, RSH, on bare θ-TaN(0001), ending in Ta, changing the group R", "Adsorption of butyl compounds, BuX, on bare θ-TaN(0001), ending in Ta, changing the head group X"], "definition": "The energy of the slab with one adsorbate, less those of the relaxed clean slab and the free adsorbate, so that a negative one means binding. It has no zero-point, thermal or spin–orbit term.", "method": "Plane-wave PAW DFT, with a dipole correction and Gaussian smearing of 0.2 eV, extrapolated to none. r²SCAN+rVV10 relaxed the slabs at a cutoff of 570 eV with a shifted 2×2 mesh, and their energies are single points with a shifted 3×3 mesh. rev-vdW-DF2 and vdW-DF2 each relaxed the lowest structure and its references again, with no search of its own (so a looser form may be lower in it) and with the slab scaled to its own lattice, at 510 eV (570 for vdW-DF2). The free adsorbate is in a box, at Γ with 0.01 eV of smearing, relaxed from a conformer that the learned potential OrbMol chose. The DFT code's cutoffs are the middle of a smooth edge, and its single points have its search for lower electronic states. The slab's runs have no spin.", "slab": "The slab was cut from the bulk crystal, with 7 atomic layers, and Ta outermost on both sides. The lowest 3 are held at the bulk's places. Its cell has 48 Ta and 36 N, and one adsorbate on one side, which is 1.12 per nm².", "search": "The learned potential PET-MAD with D3 and another learned potential proposed poses from 240 starts and 48 further moves. DFT took a few steps in 10 trials, and went on to relax 5. The search was for the whole molecule, and didn't look for its reactions, whose products may lie much lower. Starts were put in contact, so a barrier may lie between the gas and a structure here.", "known_errors": "Against 5 measured energies of small molecules on RuO₂, IrO₂ and TiN, r²SCAN+rVV10 failed our check. It missed them by 0.47 eV on average (41% of their mean), mostly binding too strongly. The other methods' errors in the energies were 31% in rev-vdW-DF2, 17% in vdW-DF2 and 36% in RPBE. None of those adsorbates had S. Against the RPA on its own structures, on Cu, Ru, Mo and TiN, r²SCAN+rVV10 bound molecules more strongly by 0.42 eV on average (44%, in 38 cases), and atoms and radicals by 0.45 eV (12%, in 17). rev-vdW-DF2 did so by 21% and 13%. In 70 random cases, two searches that were at least as thorough as this one differed by over 0.05 eV in five (by up to 1.2 eV, or about 50%), and in a sixth only one of them found a minimum with the molecule whole. So a lower structure is missed in a few per cent or more. In 25 cases, 1.3 to 2 times the area moved the energy by 0.02 eV on average (1%), and 0.19 at most. On ten metallic faces two more held layers moved CO's and O's energies by 0.06 eV on average (2%), and by 0.13 at most.", "notes": ["θ-TaN has the structure of WC, and isn't the usual hexagonal phase, ε. Barrier films are mostly cubic or amorphous.", "The energies here count from a higher, metastable form."], "adsorption_energy_eV": {"r²SCAN+rVV10": -2.59, "rev-vdW-DF2": -2.25, "vdW-DF2": -1.46}, "agreement": "The 3 functionals agree on the sign. They span 1.13 eV, or 44% of r²SCAN+rVV10's value.", "lower_product_from_another_start": {"about": "So in r²SCAN+rVV10 the whole adsorbate is at best metastable. The barrier to this wasn't calculated and may be high, and other products may lie lower.", "binding": "It is split into C4H8 (bonded to the surface's Ta), S (bonded to the surface's Ta) and 2 × H (bonded to the surface's Ta). Within the adsorbate 1 S–C, 1 C–H and 1 S–H bonds opened.", "energy_from_the_same_zero_eV": {"r²SCAN+rVV10": -6.78, "rev-vdW-DF2": -6.09, "vdW-DF2": -4.79}}, "log10_of_the_desorption_rate_per_s": {"about": "Only an estimate, which takes the binding energy for the barrier. Its prefactor of 1e16 per second is assumed, and could be off by two or three powers of ten. Each 0.1 eV of error in the energy is about another, and r²SCAN+rVV10 mostly binds too strongly, so the true rate is probably higher, and may lie outside the range. A reaction may come first.", "150 °C": {"r²SCAN+rVV10": -15, "range_over_the_functionals": [-15, -1]}, "300 °C": {"r²SCAN+rVV10": -7, "range_over_the_functionals": [-7, 3]}}, "in_r²SCAN+rVV10": {"geometry": {"about": "A bond here is a distance within 0.4 Å of the sum of two covalent radii, or 0.3 Å with H.", "binding": "Its S is bonded to 3 Ta of the surface, in a hollow with no atom of the next layer beneath it.", "bonds_to_the_surface": {"adsorbate S (which had bonds to 1 C and 1 H) to surface Ta (which had 3 N among its neighbours)": {"ang": [2.45, 2.45, 3.01], "bond_index_ICOBI": [0.55, 0.55, 0.12]}}, "height_of_its_lowest_S_over_the_outermost_Ta_ang": 1.95, "its_most_changed_bonds_free_and_adsorbed_ang": {"S–C": [[1.82, 1.865]], "S–H": [[1.343, 1.38]], "C–H": [[1.094, 1.122], [1.092, 1.094], [1.092, 1.094], [1.091, 1.092]]}, "angles_free_and_adsorbed_deg": {"at its bonded S": [[96.6], [91.4]]}, "largest_move_in_the_slab_but_for_H_ang": {"Ta": 0.07}, "shortest_distance_to_its_periodic_images_ang": 3.75}, "parts_of_the_energy_eV": {"straining_the_slab": 0.08, "straining_the_adsorbate": 0.13, "between_its_periodic_images_without_the_slab": 0.0, "joining_the_two_in_those_shapes": -2.8}, "rVV10's_term_within_the_whole_eV": -0.55, "bader_charges_e": {"net_on_the_adsorbate's_atoms": -0.5, "at_its_closest_bonds_before_and_after": {"adsorbate S (which had bonds to 1 C and 1 H)": [0.0, -0.47], "surface Ta (which had 3 N among its neighbours)": [0.79, 0.96]}}, "dipole_of_the_free_adsorbate_debye": 1.87, "work_function_clean_and_covered_eV": [5.23, 3.85], "d_band_centre_of_the_clean_site_from_the_fermi_level_eV": {"Ta": 1.42}, "other_relaxed_structures": [{"binding": "Its S is bonded to 2 Ta of the surface.", "closest_bonds": ["adsorbate S (which had bonds to 1 C and 1 H) to surface Ta (which had 3 N among its neighbours), 2.45 Å", "adsorbate S (which had bonds to 1 C and 1 H) to surface Ta (which had 3 N among its neighbours), 2.46 Å"], "energy_from_the_same_zero_eV": -2.56}], "structure": {"about": "In Å, from the slab's nearest atom, with z along the outward normal.", "cell_ang": [[10.15, 0.0, 0.0], [-5.075, 8.79, 0.0], [0.0, 0.0, 30.0]], "adsorbate": ["C 2.06 -0.30 3.90", "C 0.62 0.05 4.24", "C -0.33 -0.18 3.07", "C -1.76 0.09 3.42", "S -2.86 0.01 1.92", "H 2.14 -1.35 3.59", "H 2.43 0.31 3.07", "H 2.72 -0.15 4.76", "H 0.56 1.10 4.54", "H 0.28 -0.54 5.09", "H -0.01 0.53 2.26", "H -0.21 -1.21 2.69", "H -1.91 1.09 3.82", "H -2.16 -0.66 4.11", "H -4.00 0.03 2.71"], "nearest_atoms_of_the_slab": ["Ta 0.00 0.00 0.00", "Ta -2.62 1.49 -0.01", "Ta -2.61 -1.49 -0.01", "Ta -5.15 0.00 -0.04", "Ta -0.06 -2.93 -0.04", "Ta 2.49 1.47 -0.04", "Ta -0.06 2.93 -0.03", "N -1.75 0.00 -1.47", "Ta 2.50 -1.47 -0.04", "N 0.79 1.46 -1.49"]}}, "as_the_other_functionals_relaxed_it": {"rev-vdW-DF2": {"lattice_longer_by_percent": 0.3, "bond_from_its_S_to_Ta_ang": 2.46}, "vdW-DF2": {"lattice_longer_by_percent": 2.7, "binding": "Its S is bonded to 2 Ta of the surface.", "bond_from_its_S_to_Ta_ang": 2.54}}, "orbital_levels_from_the_vacuum_eV": {"about": "An empty level within 1.2 eV of the vacuum is left out.", "r²SCAN+rVV10": {"free_adsorbate": {"highest_filled": -5.72}}}, "runs_below": "They are those on the slab with its adsorbate, and any that ran out of memory. The references' had like inputs, and are left out with their warnings. The first steps were stopped after six on purpose, which the DFT code can call a failure.", "run_times": ["relaxations with a learned potential, and not DFT (99 atoms): 25 s on one shared H100.", "search for poses with the learned potential PET-MAD-S 1.6.0 and D3 (99 atoms): 1,154 s on 16 vCPUs (AMD EPYC).", "r²SCAN+rVV10 first steps from several poses in the DFT code, 3 runs (99 atoms): 1,329 to 2,642 s each on 8 vCPUs (AMD EPYC, Intel Xeon).", "r²SCAN+rVV10 relaxation, 5 runs (99 atoms): 161 to 3,541 s each on 8 vCPUs (AMD EPYC, Intel Xeon).", "run in the DFT code that needed more memory, 2 runs: 762 to 766 s each on 8 vCPUs (AMD EPYC).", "r²SCAN+rVV10 single point (99 atoms): 1,581 s on 16 vCPUs (Intel Xeon).", "r²SCAN+rVV10 single point, 3 runs (99 atoms): 674 to 1,451 s each on 8 vCPUs (AMD EPYC, Intel Xeon).", "rev-vdW-DF2 relaxation, 2 runs (99 atoms): 329 to 341 s each on 8 vCPUs (AMD EPYC).", "rev-vdW-DF2 single point, 2 runs (99 atoms): 148 to 183 s each on 8 vCPUs (AMD EPYC, Intel Xeon).", "vdW-DF2 relaxation, 2 runs (99 atoms): 814 to 2,026 s each on 8 vCPUs (Intel Xeon).", "vdW-DF2 single point, 2 runs (99 atoms): 271 to 288 s each on 8 vCPUs (Intel Xeon)."]}